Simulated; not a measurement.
{"formula": "ScRuGa3", "space_group": "Pm-3m", "property": "electron–phonon coupling and superconductivity", "method": {"name": "Harmonic phonons and their coupling to the electrons by linear response in r²SCAN, without spin–orbit coupling, and then the isotropic Eliashberg equations, with an assumed μ* of 0.13, the conventional value (arXiv:cond-mat/9604124), which we take at the phonons' root mean square energy", "program": "dft", "known_error": "In our tests on 39 superconductors it gave 0.3 to 5.5 times the measured transition temperature, and typically 1.3 times, on 20 its λ was typically 1.5 times the value inferred from experiment, and a few metals that hardly superconduct, or don't, got transitions of up to 12 K."}, "notes": ["The mesh of phonons stands for a supercell 12 Å wide. The electrons' smearing of 0.4 eV, with which the phonons were calculated, can hide a weak charge-density wave. For the sums over the Fermi surface, the phonons and their coupling were interpolated onto a much denser mesh.", "A transition temperature of zero means that none was found down to 0.1 K."], "caution": "Some of these results are doubtful; see the notes after them.", "values": {"electron_phonon_coupling_lambda": 0.31, "lambda_by_the_element_that_moves": {"Sc": 0.05, "Ru": 0.06, "Ga": 0.19}, "three_lowest_branches_share_of_lambda_percent": 16, "most_strongly_coupled_share_of_the_zone_that_gives_half_of_lambda_percent": 47, "superconducting_temperature_K": 0.0, "superconducting_temperature_at_other_mu_star_K": {"0.10": 0, "0.16": 0}, "superconducting_temperature_anisotropic_K": 0.0, "sommerfeld_coefficient_with_phonon_enhancement_mJ_per_K2_per_mol_of_formula_units": 3.8, "states_of_both_spins_at_fermi_level_per_eV_per_atom": 0.25, "plasma_energy_eV": 3.6, "root_mean_square_fermi_speed_1e6_m_per_s": 0.57, "coupling_weighted_logarithmic_mean_phonon_energy_meV": 14, "coupling_weighted_root_mean_square_phonon_energy_meV": 18, "lambda_times_mean_square_phonon_energy_meV2": 99, "phonon_energy_below_which_half_of_lambda_lies_meV": 15, "highest_phonon_energy_meV": 36}, "structure": {"cell": {"a": 6.216}, "sites": [["Sc", "3c", 0, 0.5, 0.5], ["Ru", "3d", 0.5, 0, 0], ["Ga", "1b", 0.5, 0.5, 0.5], ["Ga", "8g", 0.2186, 0.2186, 0.2186]], "relaxed_in": "r²SCAN", "starting_structure": "a calculated one, made by putting other elements into a structure from the Materials Project or the Crystallography Open Database and relaxing it with the learned potential PET-OMat"}, "ground_state": {"method": "r²SCAN", "program": "dft", "energy_above_hull_meV_per_atom": 0, "magnetic_order": "none"}, "notes_on_the_results": {"notes": ["The density of states is averaged over much less than 0.1 eV, and a mean over that range differs from it.", "With an eighth of the points on the mesh for the Fermi surface, λ comes out within 1%. The full mesh's density of states is within 3% of the converged one. The phonons' own mesh wasn't refined."]}, "run_times": {"this_property": ["r²SCAN single point, 2 runs (15 atoms): 8 s (54 k-points) and 11 s (500 k-points) on 4 vCPUs (Intel Xeon).", "r²SCAN relaxation (15 atoms, 256 k-points, 2 steps): 16 s on 16 vCPUs (Intel Xeon).", "r²SCAN DFPT electron–phonon coupling with its ground state, Boltzmann resistivity and Eliashberg equations (15 atoms, 6×6×6 k-mesh, 2×2×2 q-mesh, 14×14×14 fine k- and q-mesh): 10 min on 60 vCPUs (Intel Xeon).", "Together these used 10 vCPU-hours."]}}